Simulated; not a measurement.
{"title": "SiH₃CH₃(g) → SiH₂CH₃* + H*, at an adatom and the nearest rest atom (bare Si and bare Si) on Si(111)-2×2 with adatoms", "sort": "dissociative adsorption", "process": "epitaxy on Si from the vapour, or its doping, pretreatment or contamination", "equation": "SiH₃CH₃(g) → SiH₂CH₃* + H*", "surface": "Si(111)-2×2 with adatoms: one adatom over a second-layer atom (the T4 site) and one rest atom in each 2×2 unit, as a model of the clean face's larger reconstruction. It is clean. The site is an adatom and the nearest rest atom (Si and Si), which are bare. In the equation, * marks a group on the surface.", "molecules": ["methylsilane"], "series": [{"series": "dissociative adsorption, as the face changes (reaction: SiH₃CH₃(g) → SiH₂CH₃* + H*; crystal: Si; cover of the other sites: none)", "what_changes": "the face", "here": "(111)-2×2 with adatoms, at an adatom and the nearest rest atom (bare Si and bare Si)"}, {"series": "dissociative adsorption, as the reaction changes (crystal: Si; face: (111)-2×2 with adatoms; cover of the other sites: none; at an adatom and the nearest rest atom (bare Si and bare Si))", "what_changes": "the reaction", "here": "SiH₃CH₃(g) → SiH₂CH₃* + H*"}, {"series": "dissociative adsorption, as the crystal changes (reaction: SiH₃CH₃(g) → SiH₂CH₃* + H*; face: (111)-2×2 with adatoms; cover of the other sites: none; site: an adatom and the nearest rest atom)", "what_changes": "the crystal", "here": "Si, at an adatom and the nearest rest atom (bare Si and bare Si)"}], "method": {"slab": "The slab has 8 atomic layers, and was built at the bulk's r²SCAN+rVV10 lattice constants. Its lowest two layers are held, as is the underside's ending of H. The top's reconstruction and cover were chosen, and weren't tested against others. For this record DFT relaxed all but the 36 held atoms of the slab's 111 (Si₉₉H₁₂), in a periodic cell of 13.31 by 13.31 Å at 60° (1.54 nm²) that is 30 Å high.", "dft": "Plane-wave PAW DFT in our DFT code, with a cutoff of 510 eV (around which the plane waves fade out), a 2×2 mesh of k-points shifted from Γ by 0.5 and 0.5 of a step, Gaussian smearing of 0.02 eV and a dipole correction. Each gas is one molecule in a box, at the same cutoff. Structures were converged on r²SCAN+rVV10's own forces, to 0.03 eV/Å unless a doubt says otherwise, by our optimiser, in which a learned potential only chooses the next point. Each energy is then a single point with a search for lower electronic states, magnetic ones included. The values in HSE06-D3(BJ), rev-vdW-DF2 and RPBE are such single points on r²SCAN+rVV10's structures, and not those methods' own minima or saddles. RPBE has no dispersion term, so can put a state that dispersion binds, as it does a large adsorbed molecule, far too high.", "search": "Paths were searched with the potential PET-MAD (PET-MAD-S 1.6, learned from r²SCAN without spin), with D3(BJ) added. From 4 choices of reacting atoms it relaxed 106 poses with the bonds half made, tried to climb from 16 of them to saddles, and drove the bonds from 10 other starts, and found 12 paths, repeats included. The choices were of these sorts: SiH₂CH₃ goes to the Si adatom and H to the Si rest atom; SiH₂CH₃ goes to the Si rest atom and H to the Si adatom. 4 of the lowest paths were then tried in DFT. The record gives one that runs downhill from the gas if there is one, and otherwise the lowest, preferring those without side reactions. Each saddle has a negative curvature in DFT, and was followed down on both sides. A lower path, or another reaction altogether, may exist. Any barrier between the gas and the path's start wasn't searched for in DFT.", "zero_point_terms": "They are harmonic, from the vibrations of 19 atoms at and around the reacting bonds, with all the others held. Each is for r²SCAN+rVV10's own states, and needn't suit a method whose value is between others.", "warnings": "The optimiser's points go through the program's interface for dynamics, which can warn of a trajectory's energy whenever the search jumps to an unrelated structure. A real change of electronic state at a given structure shows against its single point, and is then listed as a doubt."}, "known_errors": ["This sort of step missed our check against measurements. Against 3 measured activation energies of hydrides' and HCl's sticking on Si(001) and Ge(001), with zero-point terms added and the lowest of our mechanisms for each, r²SCAN+rVV10 was off by 0.33 eV on average (98% of their mean size), and too low in each. On the same structures the error was 0.26 eV (77%) in HSE06-D3(BJ), 0.21 eV (62%) in rev-vdW-DF2, 0.19 eV (57%) in RPBE. An apparent activation energy of sticking is only a rough measure of the saddle's energy from the gas.", "In 94 random steps of this kind, a second search with two to four times the tries found a path more than 0.1 eV lower, or one with no barrier, in 6, where barriers averaged 1.0 eV. Six slower ones hadn't ended, and neither search can find a mechanism that wasn't among its routes.", "On our structures, mostly of non-metals, VASP's single points repeated 133 of r²SCAN+rVV10's barriers to 0.008 eV on average (1% of their mean size), and 159 reaction energies to 0.012 eV (1%). A finer k-mesh moved such values by under 0.01 eV on average (under 1%), and by 0.17 eV at most.", "Energies are electronic ones, extrapolated to no smearing, with no zero-point, thermal or entropy terms and no spin–orbit coupling. They hold for this slab and coverage, and the slab's size wasn't varied for this case."], "reacting_bonds": {"site_and_mechanism": "SiH₂CH₃ goes to the Si rest atom and H to the Si adatom", "bonds_to_form": ["Si112–Si3", "H117–Si110"], "bonds_to_break": ["Si112–H117"], "bonds_free_to_break_or_stay": ["Si110–Si4"]}, "outcome": "One saddle was found on the path.", "values": [{"quantity": "barrier", "definition": "The energy of the saddle less that of the path's start.", "eV": {"r²SCAN+rVV10": 0.76, "HSE06-D3(BJ)": 0.77, "rev-vdW-DF2": 0.77, "RPBE": 0.77}, "agreement": "The slab's 3 methods with dispersion span 0.01 eV, or 1% of r²SCAN+rVV10's value.", "zero_point_term_to_add_eV": {"r²SCAN+rVV10": -0.07}}, {"quantity": "saddle's energy from the gas", "definition": "The energy of the saddle less that of the reactants apart. It's negative where the saddle lies below the gas's level.", "eV": {"r²SCAN+rVV10": 0.45, "HSE06-D3(BJ)": 0.32, "rev-vdW-DF2": 0.43, "RPBE": 0.9}, "agreement": "The slab's 3 methods with dispersion agree on the sign, and span 0.13 eV, or 29% of r²SCAN+rVV10's value. RPBE, without dispersion, has the same sign as r²SCAN+rVV10.", "zero_point_term_to_add_eV": {"r²SCAN+rVV10": -0.05}}, {"quantity": "reverse barrier", "definition": "The energy of the saddle less that of the path's end.", "eV": {"r²SCAN+rVV10": 2.42, "HSE06-D3(BJ)": 2.54, "rev-vdW-DF2": 2.21, "RPBE": 2.18}, "agreement": "The slab's 3 methods with dispersion span 0.33 eV, or 14% of r²SCAN+rVV10's value.", "zero_point_term_to_add_eV": {"r²SCAN+rVV10": -0.1}}, {"quantity": "largest rise", "definition": "Each method's own largest rise from one state to a later one, between the reactants and the products, among the states that it calculated. In r²SCAN+rVV10 it's from the path's start to the saddle.", "eV": {"r²SCAN+rVV10": 0.76, "HSE06-D3(BJ)": 0.77, "rev-vdW-DF2": 0.77, "RPBE": 0.9}, "agreement": "The slab's 3 methods with dispersion span 0.01 eV, or 1% of r²SCAN+rVV10's value.", "zero_point_term_to_add_eV": {"r²SCAN+rVV10": -0.07}}, {"quantity": "adsorption energy", "definition": "The energy of the path's start less that of the reactants apart. It's negative where the gas binds, before it reacts. Only places near the reacting sites were searched.", "eV": {"r²SCAN+rVV10": -0.31, "HSE06-D3(BJ)": -0.45, "rev-vdW-DF2": -0.34, "RPBE": 0.12}, "agreement": "The slab's 3 methods with dispersion agree on the sign, and span 0.14 eV, or 45% of r²SCAN+rVV10's value. RPBE, without dispersion, has the opposite sign to r²SCAN+rVV10.", "zero_point_term_to_add_eV": {"r²SCAN+rVV10": 0.02}}, {"quantity": "reaction energy", "definition": "The energy of the path's end less that of the reactants apart. It's negative where the step releases energy. The product is the minimum in which this path ends, and may not be the lowest.", "eV": {"r²SCAN+rVV10": -1.98, "HSE06-D3(BJ)": -2.22, "rev-vdW-DF2": -1.77, "RPBE": -1.28}, "agreement": "The slab's 3 methods with dispersion agree on the sign, and span 0.45 eV, or 23% of r²SCAN+rVV10's value. RPBE, without dispersion, has the same sign as r²SCAN+rVV10.", "zero_point_term_to_add_eV": {"r²SCAN+rVV10": 0.05}}], "rate_constants": {"about": "log₁₀ of rates in s⁻¹ over one saddle at one site, by harmonic transition-state theory. Each takes its method's energies, and r²SCAN+rVV10's quantum vibrations of the atoms that the zero-point terms cover, with those under 50 cm⁻¹ raised to that. The spread is that of the methods with dispersion. It isn't the whole error, since tunnelling, other paths, anharmonic motion and the other atoms' entropy are left out. None is given where a barrier is too low for the theory, or from a molecule that the method binds by under 3kT. They haven't been checked against measurements, and aren't rates of growth or etching.", "tables": [{"of": "From the gas over the saddle. It's for a free site and an ideal gas at 1 Torr, and holds while adsorbed molecules mostly desorb again. None is given where they would mostly fill the site.", "rates": [{"celsius": 400, "log10_per_second": {"r²SCAN+rVV10": -1.2, "HSE06-D3(BJ)": -0.3, "rev-vdW-DF2": -1.1, "RPBE": -4.6}, "spread_in_decades": 0.9}, {"celsius": 600, "log10_per_second": {"r²SCAN+rVV10": -0.3, "HSE06-D3(BJ)": 0.4, "rev-vdW-DF2": -0.3, "RPBE": -2.9}, "spread_in_decades": 0.7}, {"celsius": 800, "log10_per_second": {"r²SCAN+rVV10": 0.2, "HSE06-D3(BJ)": 0.8, "rev-vdW-DF2": 0.3, "RPBE": -1.9}, "spread_in_decades": 0.6}, {"celsius": 1000, "log10_per_second": {"r²SCAN+rVV10": 0.7, "HSE06-D3(BJ)": 1.2, "rev-vdW-DF2": 0.7, "RPBE": -1.1}, "spread_in_decades": 0.5}]}, {"of": "From the path's start over the saddle. The molecule can desorb instead, so this doesn't rank gases by how readily they react.", "rates": [{"celsius": 400, "log10_per_second": {"r²SCAN+rVV10": 6.4, "HSE06-D3(BJ)": 6.3, "rev-vdW-DF2": 6.3, "RPBE": null}, "spread_in_decades": 0.1}, {"celsius": 600, "log10_per_second": {"r²SCAN+rVV10": 7.6, "HSE06-D3(BJ)": 7.5, "rev-vdW-DF2": 7.5, "RPBE": null}, "spread_in_decades": 0.1}, {"celsius": 800, "log10_per_second": {"r²SCAN+rVV10": 8.3, "HSE06-D3(BJ)": 8.3, "rev-vdW-DF2": 8.3, "RPBE": null}, "spread_in_decades": 0.0}, {"celsius": 1000, "log10_per_second": {"r²SCAN+rVV10": null, "HSE06-D3(BJ)": 8.8, "rev-vdW-DF2": null, "RPBE": null}}]}, {"of": "Backwards from the path's end over the saddle.", "rates": [{"celsius": 400, "log10_per_second": {"r²SCAN+rVV10": -4.1, "HSE06-D3(BJ)": -4.9, "rev-vdW-DF2": -2.4, "RPBE": -2.2}, "spread_in_decades": 2.5}, {"celsius": 600, "log10_per_second": {"r²SCAN+rVV10": 0.0, "HSE06-D3(BJ)": -0.7, "rev-vdW-DF2": 1.2, "RPBE": 1.4}, "spread_in_decades": 1.9}, {"celsius": 800, "log10_per_second": {"r²SCAN+rVV10": 2.6, "HSE06-D3(BJ)": 2.0, "rev-vdW-DF2": 3.6, "RPBE": 3.7}, "spread_in_decades": 1.6}, {"celsius": 1000, "log10_per_second": {"r²SCAN+rVV10": 4.3, "HSE06-D3(BJ)": 3.8, "rev-vdW-DF2": 5.2, "RPBE": 5.3}, "spread_in_decades": 1.4}]}]}, "notes": ["HSE06-D3(BJ)'s values are less sure, since the program warned of the saddle (dispersion reference change)."], "states": {"about": "All of these are r²SCAN+rVV10's, unless a key names another method. An atom's number is its place in the cell, and a bonded neighbour is any atom within about 1.3 times the sum of the covalent radii, which at a saddle can be a mere contact. Energies count from the surface before the step, with any arriving gas far away. An imaginary wavenumber is from DFT's curvature along a direction that the optimiser's model gave, so its size is a lower limit. Stiff vibrations are the harmonic ones above 1300 cm⁻¹, of the atoms around the reacting bonds alone. Bader's charges are left out where their basins were doubtful, and on a slab with covalent bonds between like atoms, where their signs can mislead. Löwdin's are on another scale, and are too positive by the electrons that their orbitals miss, as their mean shows. A slab's gap and edges are those of the whole thin slab at its k-points, surface states and underside included, so they aren't the material's own. Those points omit Γ, so they can overstate even the slab's gap, and serve only to compare states. Where a molecule has no bound empty level, its LUMO is a state of its box. The dipole is the whole cell's, and is positive where its positive end is on top.", "in_order": [{"state": "the surface before the step", "is": "a minimum", "lengths_Å": {"Si110–Si4": 2.47}, "bonded_neighbours_Å": {"Si3": "Si15 2.35, Si17 2.35, Si14 2.35", "Si4": "Si16 2.39, Si13 2.40, Si18 2.40, Si110 2.47", "Si110": "Si16 2.40, Si2 2.46, Si4 2.47, Si6 2.47"}, "loewdin_charges_e": {"Si3": -0.18, "Si4": 0.07, "Si110": 0.15, "mean of all atoms": 0.04}, "gap_eV": {"r²SCAN+rVV10": 0.8, "HSE06-D3(BJ)": 1.12}, "band_edges_from_the_vacuum_eV": {"r²SCAN+rVV10": {"highest_filled": -5.12, "lowest_empty": -4.32}, "HSE06-D3(BJ)": {"highest_filled": -5.25, "lowest_empty": -4.12}}, "dipole_e_Å": -0.23}, {"state": "the arriving gas", "is": "a molecule of SiCH₆", "lengths_Å": {"Si112–H117": 1.48}, "stiff_vibrations_per_cm": [1457, 1458, 2216, 2217, 2221, 3039, 3117, 3118], "bonded_neighbours_Å": {"Si112": "H119 1.48, H118 1.48, H117 1.48, C113 1.87", "H117": "Si112 1.48"}, "loewdin_charges_e": {"Si112": 0.74, "H117": -0.1, "mean of all atoms": 0.04}, "homo_lumo_gap_eV": {"r²SCAN+rVV10": 8.06, "HSE06-D3(BJ)": 8.33}}, {"state": "the path's start", "is": "a minimum", "energy_eV": -0.31, "lengths_Å": {"Si112–Si3": 5.26, "H117–Si110": 3.7, "Si112–H117": 1.49, "Si110–Si4": 2.47}, "stiff_vibrations_per_cm": [1453, 1454, 2169, 2211, 2216, 3025, 3106, 3111], "bonded_neighbours_Å": {"Si3": "Si17 2.36, Si14 2.36, Si15 2.36", "Si4": "Si16 2.39, Si13 2.40, Si18 2.40, Si110 2.47", "Si110": "Si16 2.41, Si6 2.46, Si2 2.47, Si4 2.47", "Si112": "H118 1.48, H117 1.49, H119 1.49, C113 1.87", "H117": "Si112 1.49"}, "loewdin_charges_e": {"Si3": -0.18, "Si4": 0.07, "Si110": 0.15, "Si112": 0.73, "H117": -0.1, "mean of all atoms": 0.04}, "gap_eV": {"r²SCAN+rVV10": 0.8, "HSE06-D3(BJ)": 1.12}, "dipole_e_Å": -0.11}, {"state": "the saddle", "is": "a saddle", "energy_eV": 0.45, "lengths_Å": {"Si112–Si3": 2.68, "H117–Si110": 1.89, "Si112–H117": 1.67, "Si110–Si4": 2.87}, "angles_deg": {"H117–Si112–Si3": 76, "Si112–H117–Si110": 174, "Si4–Si110–H117": 174}, "imaginary_wavenumber_per_cm": 264, "stiff_vibrations_per_cm": [1446, 1451, 2098, 2169, 3007, 3095, 3100], "bonded_neighbours_Å": {"Si3": "Si14 2.33, Si17 2.34, Si15 2.37, Si112 2.68", "Si4": "Si16 2.34, Si13 2.40, Si18 2.40, Si110 2.87", "Si110": "H117 1.89, Si2 2.42, Si6 2.42, Si16 2.54, Si4 2.87", "Si112": "H118 1.49, H119 1.50, H117 1.67, C113 1.89, Si3 2.68", "H117": "Si112 1.67, Si110 1.89"}, "loewdin_charges_e": {"Si3": -0.04, "Si4": 0.04, "Si110": 0.15, "Si112": 0.67, "H117": -0.13, "mean of all atoms": 0.04}, "gap_eV": {"r²SCAN+rVV10": 0.55, "HSE06-D3(BJ)": 0.83}, "dipole_e_Å": -0.18}, {"state": "the path's end", "is": "a minimum", "energy_eV": -1.98, "lengths_Å": {"Si112–Si3": 2.35, "H117–Si110": 1.5, "Si112–H117": 4.52, "Si110–Si4": 2.45}, "stiff_vibrations_per_cm": [1448, 1450, 2111, 2173, 2178, 3021, 3106, 3106], "bonded_neighbours_Å": {"Si3": "Si15 2.34, Si14 2.34, Si17 2.34, Si112 2.35", "Si4": "Si16 2.37, Si13 2.42, Si18 2.42, Si110 2.45", "Si110": "H117 1.50, Si4 2.45, Si2 2.45, Si6 2.45, Si16 2.68", "Si112": "H118 1.49, H119 1.49, C113 1.87, Si3 2.35", "H117": "Si110 1.50"}, "loewdin_charges_e": {"Si3": 0.0, "Si4": 0.02, "Si110": 0.23, "Si112": 0.6, "H117": -0.06, "mean of all atoms": 0.04}, "gap_eV": {"r²SCAN+rVV10": 0.71, "HSE06-D3(BJ)": 1.02}, "dipole_e_Å": -0.03}]}, "structures": {"about": "Positions in Å of the reacting groups and the atoms that hold them, with the vacuum along +z. The slab is periodic in its plane, so two bonded atoms may be printed a cell apart. The minima and saddles are r²SCAN+rVV10's.", "the path's start": "Si2 8.93 0.10 17.57; Si3 5.55 1.93 18.18; Si4 12.09 1.93 17.57; Si6 8.93 3.75 17.57; Si13 13.24 -0.12 17.06; Si14 6.58 0.13 17.06; Si15 3.48 1.93 17.06; Si16 9.99 1.93 16.44; Si17 6.58 3.72 17.06; Si18 13.24 3.98 17.06; Si110 9.98 1.93 18.85; Si112 7.95 5.65 21.02; C113 9.14 6.93 21.68; H114 10.12 6.84 21.21; H115 8.75 7.93 21.48; H116 9.26 6.82 22.76; H117 8.45 4.27 21.28; H118 6.61 5.79 21.63; H119 7.79 5.79 19.55", "the saddle": "Si2 8.93 0.09 17.54; Si3 5.67 1.92 17.95; Si4 12.07 1.92 17.62; Si6 8.93 3.76 17.54; Si13 13.24 -0.10 17.09; Si14 6.63 0.04 16.96; Si15 3.46 1.93 17.10; Si16 10.02 1.93 16.50; Si17 6.62 3.80 16.96; Si18 13.24 3.95 17.09; Si110 9.55 1.93 18.99; Si112 6.36 2.00 20.54; C113 7.35 2.40 22.11; H114 7.85 3.36 22.00; H115 6.69 2.45 22.98; H116 8.11 1.63 22.28; H117 7.81 1.95 19.73; H118 5.78 0.64 20.73; H119 5.30 3.06 20.59", "the path's end": "Si2 9.01 0.18 17.65; Si3 5.55 1.92 17.79; Si4 11.99 1.92 17.65; Si6 9.01 3.67 17.65; Si13 13.20 -0.09 17.09; Si14 6.68 0.03 17.02; Si15 3.35 1.92 17.00; Si16 9.99 1.92 16.39; Si17 6.68 3.82 17.03; Si18 13.20 3.94 17.09; Si110 9.99 1.92 19.06; Si112 5.47 1.85 20.15; C113 6.38 3.28 20.95; H114 5.96 4.24 20.63; H115 6.29 3.22 22.03; H116 7.44 3.26 20.69; H117 9.97 1.93 20.56; H118 6.05 0.55 20.58; H119 4.03 1.86 20.55"}, "run_times": ["relaxations with the learned potential PET-MAD and D3(BJ) (111 atoms): 31 s on 8 vCPUs (AMD EPYC).", "search for the step's paths with the learned potential PET-MAD and D3(BJ) (119 atoms): 1,436 s on 16 vCPUs (Intel Xeon).", "r²SCAN+rVV10 relaxation in our DFT code, with the learned potential PET-MAD choosing the steps, 5 runs (111 to 119 atoms): 46 to 676 s each on 16 vCPUs (AMD EPYC).", "r²SCAN+rVV10 single point in our DFT code, with a search for lower electronic states, 8 runs (111 to 119 atoms): 126 to 565 s each on 16 vCPUs (AMD EPYC).", "r²SCAN+rVV10 relaxation of a molecule in our DFT code, with the learned potential PET-MAD choosing the steps (8 atoms): 19 s on 8 vCPUs (AMD EPYC).", "r²SCAN+rVV10 single point of a molecule in our DFT code, with a search for lower electronic states (8 atoms): 18 s on 8 vCPUs (AMD EPYC).", "r²SCAN+rVV10 search for saddles and their ends in our DFT code, with the learned potential PET-MAD choosing the steps (119 atoms): 2,854 s on 16 vCPUs (AMD EPYC).", "rev-vdW-DF2 single point of a molecule in our DFT code, with a search for lower electronic states (8 atoms): 14 s on 8 vCPUs (AMD EPYC).", "RPBE single point of a molecule in our DFT code, with a search for lower electronic states (8 atoms): 9 s on 8 vCPUs (AMD EPYC).", "HSE06-D3(BJ) single point of a molecule in our DFT code, with a search for lower electronic states (8 atoms): 14 s on 8 vCPUs (AMD EPYC).", "rev-vdW-DF2 single point in our DFT code, with a search for lower electronic states (111 atoms): 88 s on 16 vCPUs (AMD EPYC).", "RPBE single point in our DFT code, with a search for lower electronic states (111 atoms): 73 s on 16 vCPUs (AMD EPYC).", "HSE06-D3(BJ) single point in our DFT code, with a search for lower electronic states (111 atoms): 20 s on one H200.", "rev-vdW-DF2 single points on 3 structures in our DFT code, with a search for lower electronic states (119 atoms): 450 s on 16 vCPUs (AMD EPYC).", "RPBE single points on 3 structures in our DFT code, with a search for lower electronic states (119 atoms): 392 s on 16 vCPUs (AMD EPYC).", "HSE06-D3(BJ) single points on 3 structures in our DFT code, with a search for lower electronic states (119 atoms): 53 s on one H200.", "r²SCAN+rVV10 force constants by finite differences in our DFT code, 4 runs (111 to 119 atoms): 560 to 1,792 s each on 16 vCPUs (AMD EPYC).", "r²SCAN+rVV10 force constants by finite differences in our DFT code (8 atoms): 98 s on 8 vCPUs (AMD EPYC)."]}